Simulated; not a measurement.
{"material": "In₀.₁₂₅Al₀.₈₇₅N/Al₀.₅₆₂₅Ga₀.₄₃₇₅N on GaN(0001)", "family": "junctions of wurtzite nitrides and oxides", "design": {"substrate": "GaN", "face": "0001", "first": "In0.125Al0.875N", "second": "Al0.5625Ga0.4375N"}, "junction": "In₀.₁₂₅Al₀.₈₇₅N/Al₀.₅₆₂₅Ga₀.₄₃₇₅N on GaN(0001)", "substrate": "GaN", "face": "0001", "method": "VASP. Each layer is strained to the substrate's lattice and relaxed in r²SCAN+rVV10. Its band edges are HSE06's, plus the shift that spin–orbit coupling gives the valence edge in r²SCAN. A superlattice of the two, relaxed in r²SCAN, lines them up. An alloy's conduction edge is the centre of its lowest unfolded valley.", "check_against_measurements": {"summary": "Against ten measured wurtzite junctions, all with GaN or ZnO as one side, changes in the barrier for holes were worse than predicting none. That comes from ScAlN on GaN, which missed a second-hand value (Jin et al., 2020, as quoted by Lonergan et al., 2026) by 0.79 eV. Our DFT code gives the same barrier within 0.01, and the cause is unchecked. Scandium was left out of these rules after that was seen. The other nine missed by 0.07 on average, where their measured barriers average only 0.11 and none is over 0.25, so they miss the bar too. Of four barriers for electrons, two came out at about half the measured value, and one at over twice it. Larger barriers are unchecked, and the gaps weren't scored.", "properties": {"barrier for electrons": {"bar": "missed, with only four measured junctions against the six needed, which were 0.18 eV off on barriers that average 0.33", "least_change_taken_as_resolved": "0.35 eV"}, "barrier for holes": {"bar": "missed, with an error in a change of 0.25 eV, or 0.09 without one junction with scandium, where predicting no change has 0.17 and the bar is half of that", "least_change_taken_as_resolved": "0.35 eV"}}, "failed": {"barrier for holes, counting one junction with scandium, which was then left out of the family": "an error in a change of 0.25 eV, against a bar of 0.09 and 0.17 for predicting no change"}}, "limits": "The atoms are at rest and the interfaces abrupt. Each layer is taken as coherent and uniform, whether or not it could be grown so. This method's gaps are mostly too small, by up to about 0.3 eV in cubic III–V compounds, 0.5 in cubic II–VI ones and 0.9 in ZnO, so it can close a narrow gap that is really open. On this polar face the layers' polarisation gives them fields. The barriers are the steps at the interfaces, without those. An alloy's small cell can split its top valence bands without any strain, which lifts its valence edge. The small cell also mixes the valleys, so the conduction edge can lie 0.3 eV above the cell's lowest level, and is then uncertain by about 0.1. The line-up is the mean over two cuts of the alloy's cell, of which the first is shown.", "definition": "A barrier is the step in energy that a carrier meets in passing from the first layer into the second, as the mean of the superlattice's two interfaces. For electrons it is the second layer's conduction edge less the first's, and for holes the first layer's valence edge less the second's.", "barriers_eV": {"HSE06": {"electrons": 0.006, "holes": -0.128}, "HSE06 with spin–orbit coupling": {"electrons": 0.006, "holes": -0.127}}, "alignment_as_calculated": "of type II, with electrons in the first layer and holes in the second, whose edges lie 4.21 eV apart, though its smaller barrier is near enough to zero for the method's error to change the type", "fields_along_0001_in_the_superlattices_layers_MV_per_cm": [1.1, -0.7], "first_layer": {"material": "In0.125Al0.875N", "cell": "one special quasirandom structure of 32 atoms", "unstrained_a_by_Vegards_law_A": 3.157, "mean_strain_in_plane_percent": 0.79, "strain_along_growth_axis_percent": -0.35, "mean_tensile_stress_in_plane_GPa": 3.5, "mean_bond_lengths_A": {"Al–N": 1.909, "In–N": 2.1}, "band_gap_eV": {"HSE06": 4.338, "HSE06 with spin–orbit coupling": 4.338}, "HSE06_valleys_above_conduction_edge_eV": {"Γ": [0.0], "U": [1.48, 1.49, 1.48], "K": [1.84], "M": [2.26, 2.24, 2.26]}, "r2SCAN_splitting_of_top_two_valence_bands_by_strain_and_the_cells_low_symmetry_eV": 0.122, "structure_before_relaxing": {"cell_A": [[6.364, 0.0, 0.0], [-3.182, 5.511, 0.0], [0.0, 0.0, 10.078]], "symbols": ["In", "N", "Al", "N", "Al", "N", "Al", "N", "Al", "N", "In", "N", "Al", "N", "Al", "N", "Al", "N", "Al", "N", "Al", "N", "Al", "N", "Al", "N", "Al", "N", "Al", "N", "Al", "N"], "positions_A": [[0.0, 1.837, 1.26], [0.0, 1.837, 3.149], [1.591, 0.919, 3.779], [1.591, 0.919, 0.63], [0.0, 1.837, 6.299], [0.0, 1.837, 8.189], [1.591, 0.919, 8.818], [1.591, 0.919, 5.669], [-1.591, 4.593, 1.26], [-1.591, 4.593, 3.149], [0.0, 3.674, 3.779], [0.0, 3.674, 0.63], [-1.591, 4.593, 6.299], [-1.591, 4.593, 8.189], [0.0, 3.674, 8.818], [0.0, 3.674, 5.669], [3.182, 1.837, 1.26], [3.182, 1.837, 3.149], [4.773, 0.919, 3.779], [4.773, 0.919, 0.63], [3.182, 1.837, 6.299], [3.182, 1.837, 8.189], [4.773, 0.919, 8.818], [4.773, 0.919, 5.669], [1.591, 4.593, 1.26], [1.591, 4.593, 3.149], [3.182, 3.674, 3.779], [3.182, 3.674, 0.63], [1.591, 4.593, 6.299], [1.591, 4.593, 8.189], [3.182, 3.674, 8.818], [3.182, 3.674, 5.669]]}, "structure_after_relaxing": {"cell_A": [[6.364, 0.0, 0.0], [-3.182, 5.511, 0.0], [0.0, 0.0, 10.091]], "symbols": ["In", "N", "Al", "N", "Al", "N", "Al", "N", "Al", "N", "In", "N", "Al", "N", "Al", "N", "Al", "N", "Al", "N", "Al", "N", "Al", "N", "Al", "N", "Al", "N", "Al", "N", "Al", "N"], "positions_A": [[-0.0, 1.823, 1.212], [-0.0, 1.698, 3.331], [1.598, 0.904, 3.81], [1.73, 0.857, 0.556], [-0.0, 1.807, 6.335], [-0.0, 1.82, 8.252], [1.617, 0.911, 8.773], [1.601, 0.899, 5.729], [-1.598, 4.612, 1.183], [-1.717, 4.679, 3.086], [0.0, 3.72, 3.814], [0.0, 3.822, 0.577], [-1.614, 4.589, 6.344], [-1.616, 4.591, 8.229], [0.0, 3.694, 8.759], [-0.0, 3.671, 5.941], [3.182, 1.826, 1.23], [3.182, 1.835, 3.18], [4.766, 0.904, 3.81], [4.634, 0.857, 0.556], [3.182, 1.84, 6.282], [3.182, 1.85, 8.177], [4.747, 0.911, 8.773], [4.763, 0.899, 5.729], [1.598, 4.612, 1.183], [1.717, 4.679, 3.086], [3.182, 3.693, 3.738], [3.182, 3.661, 0.63], [1.614, 4.589, 6.344], [1.616, 4.591, 8.229], [3.182, 3.663, 8.812], [3.182, 3.676, 5.674]]}}, "second_layer": {"material": "Al0.5625Ga0.4375N", "cell": "one special quasirandom structure of 32 atoms", "unstrained_a_by_Vegards_law_A": 3.137, "mean_strain_in_plane_percent": 1.43, "strain_along_growth_axis_percent": -0.57, "mean_tensile_stress_in_plane_GPa": 6.7, "mean_bond_lengths_A": {"Al–N": 1.907, "Ga–N": 1.958}, "band_gap_eV": {"HSE06": 4.216, "HSE06 with spin–orbit coupling": 4.217}, "HSE06_valleys_above_conduction_edge_eV": {"Γ": [0.0], "U": [1.55, 1.55, 1.56], "K": [2.13], "M": [2.16, 2.17, 2.17]}, "r2SCAN_splitting_of_top_two_valence_bands_by_strain_and_the_cells_low_symmetry_eV": 0.149, "structure_before_relaxing": {"cell_A": [[6.364, 0.0, 0.0], [-3.182, 5.511, 0.0], [0.0, 0.0, 10.038]], "symbols": ["Al", "N", "Al", "N", "Ga", "N", "Al", "N", "Ga", "N", "Al", "N", "Al", "N", "Ga", "N", "Al", "N", "Ga", "N", "Al", "N", "Ga", "N", "Ga", "N", "Al", "N", "Al", "N", "Ga", "N"], "positions_A": [[0.0, 1.837, 1.255], [0.0, 1.837, 3.137], [1.591, 0.919, 3.764], [1.591, 0.919, 0.627], [0.0, 1.837, 6.274], [0.0, 1.837, 8.156], [1.591, 0.919, 8.783], [1.591, 0.919, 5.646], [-1.591, 4.593, 1.255], [-1.591, 4.593, 3.137], [0.0, 3.674, 3.764], [0.0, 3.674, 0.627], [-1.591, 4.593, 6.274], [-1.591, 4.593, 8.156], [0.0, 3.674, 8.783], [0.0, 3.674, 5.646], [3.182, 1.837, 1.255], [3.182, 1.837, 3.137], [4.773, 0.919, 3.764], [4.773, 0.919, 0.627], [3.182, 1.837, 6.274], [3.182, 1.837, 8.156], [4.773, 0.919, 8.783], [4.773, 0.919, 5.646], [1.591, 4.593, 1.255], [1.591, 4.593, 3.137], [3.182, 3.674, 3.764], [3.182, 3.674, 0.627], [1.591, 4.593, 6.274], [1.591, 4.593, 8.156], [3.182, 3.674, 8.783], [3.182, 3.674, 5.646]]}, "structure_after_relaxing": {"cell_A": [[6.364, 0.0, 0.0], [-3.182, 5.511, 0.0], [0.0, 0.0, 10.066]], "symbols": ["Al", "N", "Al", "N", "Ga", "N", "Al", "N", "Ga", "N", "Al", "N", "Al", "N", "Ga", "N", "Al", "N", "Ga", "N", "Al", "N", "Ga", "N", "Ga", "N", "Al", "N", "Al", "N", "Ga", "N"], "positions_A": [[0.008, 1.834, 1.248], [0.039, 1.856, 3.154], [1.594, 0.922, 3.758], [1.594, 0.955, 0.634], [0.009, 1.836, 6.264], [0.036, 1.815, 8.214], [1.596, 0.917, 8.791], [1.628, 0.901, 5.65], [-1.592, 4.598, 1.264], [-1.593, 4.593, 3.229], [-0.002, 3.669, 3.766], [-0.003, 3.639, 0.668], [-1.591, 4.597, 6.245], [-1.592, 4.638, 8.152], [-0.004, 3.68, 8.779], [-0.002, 3.709, 5.663], [3.175, 1.836, 1.251], [3.143, 1.86, 3.15], [4.77, 0.926, 3.756], [4.771, 0.957, 0.694], [3.175, 1.838, 6.261], [3.143, 1.815, 8.158], [4.765, 0.919, 8.789], [4.739, 0.904, 5.709], [1.593, 4.589, 1.264], [1.594, 4.55, 3.217], [3.184, 3.667, 3.775], [3.185, 3.636, 0.659], [1.592, 4.587, 6.244], [1.59, 4.594, 8.14], [3.184, 3.674, 8.77], [3.185, 3.669, 5.682]]}}, "superlattice_before_relaxing": {"cell_A": [[6.364, 0.0, 0.0], [-3.182, 5.511, 0.0], [0.0, 0.0, 30.236]], "symbols": ["In", "N", "Al", "N", "Al", "N", "Al", "N", "Al", "N", "In", "N", "Al", "N", "Al", "N", "Al", "N", "Al", "N", "Al", "N", "Al", "N", "Al", "N", "Al", "N", "Al", "N", "Al", "N", "In", "N", "Al", "N", "Al", "N", "In", "N", "Al", "N", "Al", "N", "Al", "N", "Al", "N", "Al", "N", "Al", "N", "Ga", "N", "Al", "N", "Ga", "N", "Al", "N", "Al", "N", "Ga", "N", "Al", "N", "Ga", "N", "Al", "N", "Ga", "N", "Ga", "N", "Al", "N", "Al", "N", "Ga", "N", "Al", "N", "Al", "N", "Ga", "N", "Al", "N", "Al", "N", "Ga", "N", "Ga", "N", "Al", "N"], "positions_A": [[-0.0, 1.823, 1.212], [-0.0, 1.698, 3.331], [1.598, 0.904, 3.81], [1.73, 0.857, 0.556], [-0.0, 1.807, 6.335], [-0.0, 1.82, 8.252], [1.617, 0.911, 8.773], [1.601, 0.899, 5.729], [-1.598, 4.612, 1.183], [-1.717, 4.679, 3.086], [-0.0, 3.72, 3.814], [-0.0, 3.822, 0.577], [-1.614, 4.589, 6.344], [-1.616, 4.591, 8.229], [-0.0, 3.694, 8.759], [-0.0, 3.671, 5.941], [3.182, 1.826, 1.23], [3.182, 1.835, 3.18], [4.766, 0.904, 3.81], [4.634, 0.857, 0.556], [3.182, 1.84, 6.282], [3.182, 1.85, 8.177], [4.747, 0.911, 8.773], [4.763, 0.899, 5.729], [1.598, 4.612, 1.183], [1.717, 4.679, 3.086], [3.182, 3.693, 3.738], [3.182, 3.661, 0.63], [1.614, 4.589, 6.344], [1.616, 4.591, 8.229], [3.182, 3.663, 8.812], [3.182, 3.676, 5.674], [-0.0, 1.823, 11.303], [-0.0, 1.698, 13.422], [1.598, 0.904, 13.901], [1.73, 0.857, 10.647], [-1.598, 4.612, 11.274], [-1.717, 4.679, 13.177], [-0.0, 3.72, 13.905], [-0.0, 3.822, 10.668], [3.182, 1.826, 11.321], [3.182, 1.835, 13.271], [4.766, 0.904, 13.901], [4.634, 0.857, 10.647], [1.598, 4.612, 11.274], [1.717, 4.679, 13.177], [3.182, 3.693, 13.83], [3.182, 3.661, 10.722], [0.008, 1.834, 16.384], [0.039, 1.856, 18.291], [1.594, 0.922, 18.894], [1.594, 0.955, 15.771], [0.009, 1.836, 21.401], [0.036, 1.815, 23.351], [1.596, 0.917, 23.928], [1.628, 0.901, 20.787], [-1.592, 4.598, 16.401], [-1.593, 4.593, 18.365], [-0.002, 3.669, 18.902], [-0.003, 3.639, 15.804], [-1.591, 4.597, 21.381], [-1.592, 4.638, 23.288], [-0.004, 3.68, 23.916], [-0.002, 3.709, 20.799], [3.175, 1.836, 16.387], [3.143, 1.86, 18.287], [4.77, 0.926, 18.893], [4.771, 0.957, 15.831], [3.175, 1.838, 21.397], [3.143, 1.815, 23.294], [4.765, 0.919, 23.926], [4.739, 0.904, 20.846], [1.593, 4.589, 16.4], [1.594, 4.55, 18.354], [3.184, 3.667, 18.912], [3.185, 3.636, 15.795], [1.592, 4.587, 21.381], [1.59, 4.594, 23.276], [3.184, 3.674, 23.906], [3.185, 3.669, 20.818], [0.008, 1.834, 26.451], [0.039, 1.856, 28.357], [1.594, 0.922, 28.961], [1.594, 0.955, 25.837], [-1.592, 4.598, 26.467], [-1.593, 4.593, 28.432], [-0.002, 3.669, 28.969], [-0.003, 3.639, 25.87], [3.175, 1.836, 26.454], [3.143, 1.86, 28.353], [4.77, 0.926, 28.959], [4.771, 0.957, 25.897], [1.593, 4.589, 26.467], [1.594, 4.55, 28.42], [3.184, 3.667, 28.978], [3.185, 3.636, 25.862]]}, "superlattice_after_relaxing": {"cell_A": [[6.364, 0.0, 0.0], [-3.182, 5.511, 0.0], [0.0, 0.0, 30.236]], "symbols": ["In", "N", "Al", "N", "Al", "N", "Al", "N", "Al", "N", "In", "N", "Al", "N", "Al", "N", "Al", "N", "Al", "N", "Al", "N", "Al", "N", "Al", "N", "Al", "N", "Al", "N", "Al", "N", "In", "N", "Al", "N", "Al", "N", "In", "N", "Al", "N", "Al", "N", "Al", "N", "Al", "N", "Al", "N", "Al", "N", "Ga", "N", "Al", "N", "Ga", "N", "Al", "N", "Al", "N", "Ga", "N", "Al", "N", "Ga", "N", "Al", "N", "Ga", "N", "Ga", "N", "Al", "N", "Al", "N", "Ga", "N", "Al", "N", "Al", "N", "Ga", "N", "Al", "N", "Al", "N", "Ga", "N", "Ga", "N", "Al", "N"], "positions_A": [[0.008, 1.828, 1.242], [-0.001, 1.706, 3.354], [1.596, 0.91, 3.826], [1.729, 0.865, 0.563], [-0.002, 1.81, 6.337], [-0.001, 1.823, 8.248], [1.616, 0.914, 8.766], [1.601, 0.902, 5.737], [-1.601, 4.621, 1.198], [-1.722, 4.688, 3.097], [-0.005, 3.73, 3.824], [-0.0, 3.827, 0.609], [-1.615, 4.592, 6.35], [-1.618, 4.593, 8.227], [-0.001, 3.697, 8.754], [-0.001, 3.675, 5.947], [3.175, 1.837, 1.249], [3.177, 1.842, 3.195], [4.764, 0.909, 3.82], [4.636, 0.865, 0.62], [3.181, 1.844, 6.287], [3.181, 1.853, 8.176], [4.746, 0.913, 8.766], [4.76, 0.902, 5.734], [1.601, 4.613, 1.208], [1.717, 4.682, 3.104], [3.181, 3.699, 3.755], [3.182, 3.669, 0.638], [1.613, 4.593, 6.348], [1.616, 4.593, 8.226], [3.181, 3.666, 8.808], [3.182, 3.68, 5.682], [-0.001, 1.823, 11.285], [-0.001, 1.695, 13.396], [1.598, 0.907, 13.876], [1.73, 0.858, 10.634], [-1.598, 4.615, 11.261], [-1.718, 4.681, 13.158], [-0.002, 3.717, 13.877], [-0.001, 3.824, 10.658], [3.181, 1.825, 11.304], [3.182, 1.833, 13.243], [4.764, 0.908, 13.88], [4.633, 0.857, 10.634], [1.596, 4.615, 11.263], [1.716, 4.681, 13.162], [3.182, 3.688, 13.798], [3.181, 3.663, 10.712], [0.003, 1.801, 16.409], [0.036, 1.828, 18.312], [1.597, 0.914, 18.904], [1.603, 0.937, 15.788], [0.012, 1.832, 21.397], [0.039, 1.813, 23.345], [1.596, 0.914, 23.92], [1.634, 0.897, 20.792], [-1.619, 4.59, 16.442], [-1.607, 4.585, 18.395], [0.0, 3.656, 18.889], [-0.003, 3.631, 15.988], [-1.585, 4.591, 21.379], [-1.587, 4.637, 23.283], [-0.002, 3.676, 23.909], [0.001, 3.702, 20.793], [3.179, 1.834, 16.378], [3.146, 1.859, 18.284], [4.768, 0.919, 18.912], [4.761, 0.939, 15.797], [3.176, 1.83, 21.408], [3.145, 1.81, 23.299], [4.771, 0.917, 23.918], [4.737, 0.899, 20.859], [1.618, 4.587, 16.435], [1.61, 4.546, 18.381], [3.186, 3.656, 18.941], [3.184, 3.629, 15.721], [1.59, 4.58, 21.381], [1.59, 4.591, 23.273], [3.187, 3.673, 23.89], [3.187, 3.659, 20.837], [0.01, 1.838, 26.449], [0.039, 1.867, 28.368], [1.616, 0.923, 28.924], [1.591, 0.958, 25.828], [-1.595, 4.598, 26.445], [-1.598, 4.596, 28.405], [-0.001, 3.7, 28.951], [-0.002, 3.638, 25.862], [3.175, 1.842, 26.424], [3.143, 1.875, 28.312], [4.747, 0.926, 28.921], [4.776, 0.96, 25.889], [1.597, 4.589, 26.443], [1.599, 4.553, 28.392], [3.183, 3.668, 28.958], [3.187, 3.639, 25.839]]}, "run_times": ["r²SCAN+rVV10 relaxation of a strained layer in VASP, 2 runs (32 atoms): 1,131 to 1,568 s each on 16 vCPUs (AMD EPYC).", "r²SCAN and HSE06 levels of a strained layer in VASP, 2 runs (32 atoms): 1,163 to 1,230 s each on 16 vCPUs (AMD EPYC, Intel Xeon).", "r²SCAN levels of a strained layer, without and with spin–orbit coupling, in VASP, 2 runs (32 atoms): 554 to 733 s each on 16 vCPUs (AMD EPYC).", "r²SCAN relaxation of the superlattice in VASP, 2 runs (96 atoms): 832 to 2,616 s each on 60 vCPUs (AMD EPYC)."]}